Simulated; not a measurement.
{"formula": "Ag3ZrCl2F6", "space_group": "C2/m", "property": "magnetic ordering temperature, exchange couplings and magnons", "method": {"name": "r²SCAN linear response, with a classical Monte Carlo", "program": "The DFT code and UppASD 6.0.2"}, "notes": ["These values belong to the calculated collinear order, which may well not be the real one, and another order would have others.", "The spins are turned slightly, with all the electrons free to relax, and the energy is mapped on E = −Σ J e·e over pairs of unit vectors, so a positive J favours parallel spins.", "The Curie–Weiss temperature is much rougher than an ordering temperature, and can have the wrong sign where couplings compete.", "A coupling's neighbours are the number of such pairs that an atom of its first site has, on average.", "An element's sites are numbered as they come in the structure.", "The remaining notes are on the crystal's structure and ground state.", "Without a U, r²SCAN can turn an insulating oxide or halide with moments into a metal.", "r²SCAN can give a metal moments that are too large, or that the real one lacks, and can choose the wrong order."], "caution": "Some of these results are doubtful; see the notes after them.", "values": {"curie_temperature_K": 21, "mean_field_temperature_K": 34, "curie_weiss_temperature_K": 34, "model_keeps_the_order": true, "magnon_bandwidth_meV": 49, "mean_spins_with_what_they_induce_μB": {"Ag1": 0.98}, "chief_couplings": [{"pair": "Ag1–Ag1", "distance_Å": 4.76, "neighbours": 2, "J_meV": -1.55}, {"pair": "Ag1–Ag1", "distance_Å": 6.78, "neighbours": 2, "J_meV": -0.35}, {"pair": "Ag1–Ag1", "distance_Å": 7.33, "neighbours": 4, "J_meV": 0.36}, {"pair": "Ag1–Ag1", "distance_Å": 8.28, "neighbours": 4, "J_meV": 0.38}, {"pair": "Ag1–Ag1", "distance_Å": 8.86, "neighbours": 4, "J_meV": 2.21}, {"pair": "Ag1–Ag1", "distance_Å": 12.19, "neighbours": 4, "J_meV": 0.21}]}, "structure": {"cell": {"a": 12.997, "b": 6.776, "c": 4.764, "beta": 88.1}, "sites": [["Ag", "2a", 0, 0, 0], ["Ag", "4f", 0.25, 0.25, 0.5], ["Zr", "2d", 0, 0.5, 0.5], ["Cl", "4i", 0.1767, 0, 0.1855], ["F", "4i", 0.3646, 0, 0.7189], ["F", "8j", 0.0616, 0.2839, 0.7344]], "relaxed_in": "r²SCAN", "starting_structure": "a calculated one from the Alexandria database"}, "ground_state": {"method": "r²SCAN", "program": "dft", "energy_above_hull_meV_per_atom": 51, "magnetic_order": "ferromagnetic", "kind_of_order_is_decided_in_this_method": false}, "notes_on_the_results": {"notes": ["An oxide or a halide without a gap is often a false metal, whose couplings can be far from the real crystal's.", "In this calculation it is a metal. The moments on Ag2 (0.16 μB) and Cl (0.13 μB) count as induced, and not as spins. Induced moments are by Hirshfeld's partitioning. Divalent silver is like divalent copper, for which KCuF₃ came out over four times too warm, and it has hardly been tested here.", "All of one atom's couplings add up to: Ag1 +8.85 meV. The model fades them out between 12 and 24 Å, and each sum is of the faded ones, though the chief couplings are given whole.", "In the model this order is stable against every small turn, so no spiral, canting or other order lies lower.", "Moments this small change their size as they turn, which the model leaves out, so the temperatures may be wrong by a factor of two or more. Couplings that oppose this order cancel 36% of those that favour it. The Monte Carlo's figure is sensitive to errors in that share.", "The magnons are from linear spin-wave theory without anisotropy, and the stiffness D of ħω = Dq² is 112 meV Å², the geometric mean of three principal values that run from 12 to 580. That is an exchange stiffness A of 0.21 pJ/m. But the long waves depend too much on distant couplings for that to be given as a value. The higher magnons would be broadened by the electrons' spin flips. The model holds these small moments at a fixed size, so its magnons may be far off.", "The response is on a k-mesh of 528 points, with a smearing of 0.1 eV.", "A metal's distant couplings converge slowly. In our test on 142 metals of up to 16 atoms, by the force theorem, a k-mesh 1.5 times as fine, with the couplings faded out by 36 Å, changed the mean-field temperature by a median 1%. It changed those stiffnesses and magnon speeds that we would give as values by a median 3%, and one in ten by over 14%, and it reversed the order's stability against small turns in 9 of the metals.", "The remaining notes are on the crystal's structure and ground state.", "The magnetic order is undecided, since the lowest states are too close to rank with confidence.", "The ground state's Fermi level lies about 0.4 eV below a gap of about 2.8 eV, with 1 hole between them for every 12 atoms."]}, "run_times": {"this_property": ["r²SCAN single point (12 atoms, 72 k-points, spin-polarised, light settings): 22 s on 4 vCPUs (Intel Xeon).", "r²SCAN single point with exchange couplings (12 atoms, 528 k-points, spin-polarised): 6.2 min on 16 vCPUs (Intel Xeon).", "UppASD, classical Heisenberg Monte Carlo temperature scan with the model's ground state and spin waves (1 spin and 135 couplings per cell, supercells of some thousands of spins): 5.0 min on 2 vCPUs (AMD EPYC).", "Together these used 1.8 vCPU-hours."]}}